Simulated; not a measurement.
{"formula": "Ca2CoSi", "space_group": "Fmm2", "property": "magnetic ground state among collinear orders", "method": {"name": "r²SCAN+rVV10", "program": "dft", "known_error": "On metals of V to Ni other than oxides and halides in our tests, it told rightly whether a magnet has a net moment or is an antiferromagnet in 82 of 96, made strong magnets' net moments 14% too large on average, and gave moments to 13 of 22 that have no magnetic order. Its competing phases and elements may have used any of our builds. Put on one zero, their energies agreed within 0.13 meV per atom in nine of ten, but about one magnetic run in fifty ended in another state."}, "notes": ["The moments are spins alone, and a site's is that within a sphere whose radius is about 0.4 of its atom's shortest bond.", "r²SCAN puts the magnetic metals Cr, Fe and Co too low in energy beside many of their compounds, so one that has been made can seem unstable, most of all where that element is among its competing phases.", "Plain r²SCAN's moments in the antiferromagnetic metals that we tested were about right where the measured ones are large, but 1 to 2 μB too high where those are about 2 μB or less. Plain r²SCAN also gives moments, small or large, to many metals that have no magnetic order."], "caution": "Some of these results are doubtful; see the notes after them.", "values": {"magnetic_order": "antiferromagnetic", "kind_of_order_is_decided_in_this_method": true, "net_moment_μB_per_formula_unit": 0.0, "site_moments_μB": {"Co": [0.79, -0.79]}, "list_of_orders": [{"order": "the ground state's order (spins opposed in all of the Co–Co pairs at 3.91 Å, none at 3.95 Å and half at 7.91 Å)", "energy_meV_per_magnetic_atom": -6.9}, {"order": "spins opposed in all of the Co–Co pairs at 3.91 Å, none at 3.95 Å and all at 7.91 Å", "energy_meV_per_magnetic_atom": -5.4}, {"order": "spins opposed in all of the Co–Co pairs at 3.91 Å, none at 3.95 Å and none at 7.91 Å", "energy_meV_per_magnetic_atom": -4.6}, {"order": "spins opposed in half of the Co–Co pairs at 3.91 Å, all at 3.95 Å and half at 7.91 Å (0.5 μB on Co)", "energy_meV_per_magnetic_atom": -1.4}, {"order": "no moments", "energy_meV_per_magnetic_atom": 0}]}, "structure": {"cell": {"a": 3.983, "b": 15.227, "c": 6.796}, "sites": [["Ca", "8c", 0, 0.1292, 0], ["Co", "4a", 0, 0, 0.3336], ["Si", "4a", 0, 0, 0.6676]], "relaxed_in": "r²SCAN+rVV10", "starting_structure": "a calculated one from the Alexandria database"}, "ground_state": {"method": "r²SCAN+rVV10", "program": "dft", "energy_above_hull_meV_per_atom": 161}, "notes_on_the_results": {"notes": ["By their coarse meshes of k-points, the list's energies can be several meV off.", "Spins are opposed in all of the Co–Co pairs at 3.94 Å and in none at 3.98 Å. The spins form (012) layers 1.7 Å apart, two up and two down. Only some starts reach its moments, and DFT often gives such a metal moments that the real one lacks, so this one's may not be real.", "This is the lowest state found from nine collinear starts. The list's distances and energies, per Co, are from rougher runs with fewer k-points, on the structure relaxed from parallel spins. With the two compared states relaxed and with the full k-points, this state lies 8.5 meV per Co below the state without moments. The list leaves out further states, from −1.3 up.", "In its magnetic order, a distortion shifts atoms by up to 0.02 Å, which is averaged out in the structure that is given."]}}